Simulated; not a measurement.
{"formula": "BaPtAgSb2", "space_group": "P4/nmm", "property": "plasma frequency and Fermi velocity", "method": {"name": "r²SCAN+rVV10", "program": "The DFT code and BoltzTraP2 26.3.1", "known_error": "In our tests on 28 metals, its plasma frequencies missed the measured ones by 13% in the median and were mostly too high, most of all in the magnets Fe and FeSn, at 1.7 and 2.6 times the measured."}, "notes": ["BoltzTraP2 interpolated the bands from 4550 irreducible k-points. The sums over the Fermi surface are at 300 K, without spin–orbit coupling. The plasma frequency is Drude's, unscreened. All electrons are taken to have one mean free path λ, which isn't calculated. Correlations that make electrons heavier are left out."], "structure": {"origin_choice": 2, "cell": {"a": 4.799, "c": 10.951}, "sites": [["Ba", "2c", 0.25, 0.25, 0.2528], ["Pt", "2c", 0.25, 0.25, 0.6127], ["Ag", "2a", 0.75, 0.25, 0], ["Sb", "2b", 0.75, 0.25, 0.5], ["Sb", "2c", 0.25, 0.25, 0.8568]], "relaxed_in": "r²SCAN+rVV10", "starting_structure": "a calculated one from the Open Quantum Materials Database"}, "values": {"plasma_frequency_eV": 3.84, "rms_fermi_velocity_1e5_m_per_s": 6.95, "resistivity_times_mean_free_path_1e-16_ohm_m2": 24.4, "lowest_plasma_frequency_eV": 2.67, "highest_plasma_frequency_eV": 4.31, "resistivity_times_mean_free_path_along_best_axis_1e-16_ohm_m2": 19.9, "resistivity_times_mean_free_path_along_worst_axis_1e-16_ohm_m2": 44.9}, "ground_state": {"method": "r²SCAN+rVV10", "program": "dft", "energy_above_hull_meV_per_atom": 0, "magnetic_order": "none"}, "notes_on_the_results": {"notes": ["The plasma frequency is 4.31 eV in the ab plane and 2.67 along c, with a root mean square of 3.84. On their own k-mesh, these sums have 0.29 states per eV and atom at the Fermi level.", "The resistivity times λ is 19.9 × 10⁻¹⁶ Ω m² in the ab plane and 44.9 along c, with a harmonic mean of 24.4.", "The remaining notes are on the crystal's structure and ground state.", "The crystal's relaxation began in space group P2_1/m with 10 atoms in the primitive cell, and ended within 0.03 Å of the higher symmetry of space group P4/nmm."]}, "run_times": {"this_property": ["r²SCAN+rVV10 single point with band energies, 13 runs (10 atoms, 168 k-points): from 11 s (bands at 88 k-points) to 41 s (bands at 1,138 k-points) on 16 vCPUs, summing to 5.8 min.", "BoltzTraP2, band interpolation and Boltzmann transport, 4 runs (10 atoms, 4 bands): from 4 s (88 irreducible k-points) to 15 s (1,696 irreducible k-points) on 4 vCPUs (AMD EPYC), summing to 28 s.", "BoltzTraP2, band interpolation and Boltzmann transport (10 atoms, 4 bands, 4,550 irreducible k-points): 95 s on 32 vCPUs (AMD EPYC).", "Together these used 2.4 vCPU-hours."]}}